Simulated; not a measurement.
{"step": "RuO4* → RuO3* + O*", "covered_by": "Si*, 14 in the cell, or 14.4 a nm²", "face": "CsCl-type RuSi(110)", "about": "Part of a network of reactions for the thermal atomic layer deposition of RuSi on itself. The slab was cut from the crystal at rev-vdW-DF2's lattice (a = 2.931 Å), and is 6.3 Å thick, with its lowest 50% of atoms held and Ru and Si outermost. In rev-vdW-DF2 it had the lowest surface energy of 8 endings of 5 low-index faces that aren't polar, each in its smallest cell, at chemical potentials midway between those of the film's equilibria with its two neighbouring solids. In rev-vdW-DF2's tests of this slab with Cl, CO and an adatom, a finer k-mesh than the energies' moved an energy of adsorption by up to 0.03 eV (1.5%), a wider cell (where the site was the same) by 0.02 eV (1.1%), and more held layers by 0.04 eV (2.2%), where the percentages are of those energies' mean size. The film is taken to be this form of the crystal, though it may grow in another, or be amorphous.", "method": "Plane-wave PAW DFT in our DFT code. rev-vdW-DF2 made the structures and vibrations, from starts that learned potentials proposed, and r²SCAN+rVV10, optB88-vdW and RPBE are single points on those structures. optB88-vdW is close kin to rev-vdW-DF2, so their agreement shows little. RPBE has no dispersion, so it binds large fragments too weakly, to the slab and to each other. A star marks what is adsorbed. Energies are electronic, with no zero-point energy unless they say so. PET-MAD ran with D3 dispersion. The slab is Ru32Si32, with its lowest 32 atoms held, in a cell of 0.97 nm² by 25 Å, with a dipole correction. Its k-mesh is 2×2 shifted for structures and 3×3 for energies, which are extrapolated from a Gaussian smearing of 0.2 eV. Each energy had a search for lower electronic states. rev-vdW-DF2's also tested for a magnet, and the other methods have spin only where it found one. In a bond or a structure the slab's atoms are marked (s) and the layer's (l), and z is from the slab's highest atom under the layer alone. Atoms count as bonded within 1.22 times the sum of their covalent radii plus 0.1 Å, and hollows of different stacking aren't told apart. Wavenumbers are with the slab held still, so by the reduced mass the stretch of a bond to one of its atoms is too low, by up to about half where that atom is much the lighter. The layer is held still too, so the stretch of a heavy atom's bond to one of its light atoms can be several times too low. The layer serves as the surface. Its atoms stay near their places in the lowest arrangement found in which all touch the slab, and none of the slab's moves by over about 1.8 Å. Each energy is taken against that layer alone. Whatever the equation names is added to the whole layer. Whether such a layer would form, or last at a process's temperature, isn't tested here. Each reactant and product is at its lowest found, in a cell of its own with the whole layer.", "the_layer_alone_in_rev-vdW-DF2": {"copies_by_their_bonds": {"Si to 1 Ru and 1 Si": 10, "Si to 2 Ru and 1 Si": 4}, "contacts_of_bonding_length_between_copies": {"Si–Si": 22}}, "search": "The learned potential PET-MAD began 18 scans and 40 guesses with the bonds half made, and refined the lowest. DFT tried 2 of its lowest paths, and a lower one may exist. Moves between sites are taken to be faster than the step.", "known_errors": ["Against 15 barriers of small molecules on Ru, Rh, Ir and NiAl, derived from measurements (three are those of functionals that match molecular beams, one of them RPBE), the mean absolute error was 0.41 eV (46% of the mean size) in rev-vdW-DF2, 0.50 (55%) in r²SCAN+rVV10, 0.35 (39%) in optB88-vdW and 0.16 (18%) in RPBE. On average rev-vdW-DF2 put the 7 from the gas 0.56 eV (77%) too low, the 5 splittings on the surface 0.29 eV (31%) too low and the 3 recombinations 0.28 eV (22%) too high. In rev-vdW-DF2, 29 differences between them of over 0.2 eV (0.87 on average) were 58% off, and 86% had the right sign. So rev-vdW-DF2 missed our pass mark (0.2 eV and 25%, with differences under 50% off and 85% right in sign). RPBE met it. Trends between faces are barely tested. No measured case had a halogen, a precursor or a large ligand, or was on Mo or a silicide.", "In all 26 whole reactions that were checked against tabulated enthalpies (of metal halides, carbonyls and RuO₄), all four methods put the way from the gaseous precursor to the film too far uphill, by a mean 1.6 to 1.9 eV a molecule (47% to 57% of the mean size). Their spread doesn't show this error, and how it's shared among the steps is unknown.", "That check is of clean faces. Among spectators only two values were checked, water's binding among O on Ru and CO's barrier to burning among O on Rh (with 0.44 of a layer, against the measured 0.5), and the mean absolute error was 0.18 eV (20% of the mean size) in rev-vdW-DF2, 0.33 (37%) in r²SCAN+rVV10, 0.18 (21%) in optB88-vdW and 0.27 (30%) in RPBE. These are too few for a pass.", "A lower arrangement may exist. A fragment that is no step's reactant has seldom had such a start.", "Of 161 random states and tops on covered faces, a search twice as long from another seed found one lower by over 0.1 eV for 29 (18%), by 1.12 eV at most, and only a higher one for 25. It found one for 1 of the 2 that had none.", "In 14 random cases with no spin in the narrower cells, VASP's r²SCAN+rVV10 gave the saddles' heights over their two ends within 0.008 eV of this program's on average (1.0% of their mean size), and 0.04 eV at worst."], "outcome": "On the lowest proposed path DFT found no saddle, and its start relaxed straight to the products. The top is no stationary point: DFT relaxed it with its reacting coordinates held where PET-MAD's path was highest, and with springs on any other bond within the adsorbate that was about to part.", "top_above_the_reactants_eV": {"covered": {"rev-vdW-DF2": 0.55, "r²SCAN+rVV10": 0.52, "optB88-vdW": 0.64, "RPBE": 0.46, "range": "0.18 eV, 33% of their mean size (0.12 eV without RPBE)"}, "clean": {"rev-vdW-DF2": 0.89, "r²SCAN+rVV10": 0.9, "optB88-vdW": 1.06, "RPBE": 0.84}}, "top_above_the_free_molecule_eV": {"covered": {"rev-vdW-DF2": -7.42, "r²SCAN+rVV10": -8.66, "optB88-vdW": -7.57, "RPBE": -5.81, "range": "2.85 eV, 39% of their mean size (1.24 eV without RPBE)", "signs": "agree"}, "clean": {"rev-vdW-DF2": -3.86, "r²SCAN+rVV10": -4.54, "optB88-vdW": -4.19, "RPBE": -2.31}}, "rates": {"about": "By transition-state theory, at kT/h over the highest in free energy of the top and the two sides, with no tunnelling, diffusion or count of equivalent paths. Where two fragments meet, a constant is per site, and is to be multiplied by both coverages. The adsorbate's atoms vibrate harmonically on a rigid slab, with imaginary modes and those under 50 cm⁻¹ raised to that, which understates the entropy of what is loosely bound. They leave out the layer's own vibrations and the entropy of its arrangements. The products apart have no energy here, so no rise to them is counted.", "°C": [200, 300, 400], "forward": {"rev-vdW-DF2_zero_point_change_to_the_top_eV": -0.01, "rev-vdW-DF2_prefactor_over_the_top_at_300_°C_per_s": "3.2e+12", "log10_rate_constant_per_s": {"rev-vdW-DF2": [6.7, 7.8, 8.5], "r²SCAN+rVV10": [7.0, 8.0, 8.7], "optB88-vdW": [5.7, 6.9, 7.8], "RPBE": [7.6, 8.5, 9.1], "range": [1.9, 1.6, 1.3], "range_without_RPBE": [1.3, 1.1, 0.9]}}, "from_the_gas": {"about": "Of an ideal gas that is trapped at every collision, and then either leaves or takes this step, on 15 sites a nm².", "collisions_per_site_and_s_at_10_Pa": [6300.0, 5700.0, 5300.0], "log10_chance_per_collision": {"rev-vdW-DF2": [0.0, 0.0, 0.0], "r²SCAN+rVV10": [0.0, 0.0, 0.0], "optB88-vdW": [0.0, 0.0, 0.0], "RPBE": [0.0, 0.0, 0.0], "range": [0.0, 0.0, 0.0], "range_without_RPBE": [0.0, 0.0, 0.0]}}}, "in_rev-vdW-DF2": {"apart": {"RuO4*": "Ru to 3 Si; O to 2 Si (×2); O to 1 Si (×2)", "O*": "O to 2 Si"}, "along_the_path": {"top": {"eV_against_the_top_on_the_structures_mesh": 0.0, "parting_Ru1–O5_Å": 2.76, "bonded": "Ru to 3 Si; O to 2 Si (×3); O to 1 Si"}, "after": {"eV_against_the_top_on_the_structures_mesh": -2.41, "parting_Ru1–O5_Å": 3.46, "bonded": "Ru to 1 Ru and 6 Si; O to 2 Si (×3); O to 1 Si"}}, "at_the_top": {"bonds_to_the_slab_Å": {"Ru1–Si(l)": [2.23, 2.38, 2.96], "O2–Si(l)": [1.72, 1.74], "O3–Si(l)": [1.71, 1.71], "O4–Si(l)": [1.63], "O5–Si(l)": [1.68, 1.71]}, "own_bonds_Å": {"Ru1–O2": 2.24, "Ru1–O3": 2.26, "Ru1–O4": 2.01}, "bader_charge_e": -5.93, "bader_charges_e": {"Ru1": 0.13, "O2": -1.57, "O3": -1.59, "O4": -1.28, "O5": -1.61}, "work_function_eV": {"the_layer_alone": 4.31, "with_it": 4.88}, "moment_of_the_cell_μB": 0.88, "wavenumbers_cm-1": "101 122 164 205 221 243 305 424 467 489 555 572 601 691 725", "structure_Å": "Ru1 0.00 0.00 3.54; O2 -1.15 -1.86 3.04; O3 1.33 -1.78 3.10; O4 0.69 1.60 4.54; O5 -2.46 1.22 3.26; Si(l) -1.34 0.92 2.01; Si(l) 0.14 -2.66 2.24; Si(l) 0.82 2.17 3.01; Si(l) -2.59 -1.98 2.07; Si(l) 2.71 -1.63 2.12; Si(l) -3.90 1.02 2.43"}}, "notes": ["Past the top further bonds part, to give RuO2* + 2 O*, so the path doesn't end at the equation's products."], "doubts": ["Some of these results are doubtful; see the notes after them."], "notes_on_the_results": {"doubts": ["RuO4* moves an atom of the slab or the layer by 1.23 Å, so it doesn't simply lie on the face as that was cut.", "On PET-MAD 12 of 112 starts of RuO4* broke up, so it may split as it lands. Its state is only the lowest that stayed whole.", "The top moves an atom of the slab or the layer by 1.27 Å, so it doesn't simply lie on the face as that was cut.", "The clean face's top moves an atom of the slab by 1.45 Å, so it doesn't simply lie on the face as that was cut."]}, "run_times": ["a search for a fragment's layers with the learned potential PET-MAD (84 atoms): 1,604 s on 16 vCPUs (AMD EPYC).", "anneals by molecular dynamics, and relaxations with a learned potential, and not DFT (78 atoms): 102 s on one shared H100.", "relaxations with a learned potential, and not DFT (78 atoms): 2 s on one shared H100.", "rev-vdW-DF2 relaxation of a slab in our DFT code, 5 runs (78 atoms): 53 to 91 s each on 16 vCPUs (AMD EPYC).", "rev-vdW-DF2 single point on a slab in our DFT code, with a search for lower electronic states, 4 runs (78 to 83 atoms): 32 to 235 s each on 16 vCPUs (AMD EPYC, Intel Xeon).", "a search for a fragment's poses with the learned potential PET-MAD (83 atoms): 1,130 s on 16 vCPUs (AMD EPYC).", "a search for a step's saddles with the learned potential PET-MAD (83 atoms): 1,803 s on 16 vCPUs (Intel Xeon).", "rev-vdW-DF2 search for a saddle and its ends in our DFT code, with the learned potential PET-MAD choosing the steps (83 atoms): 5,053 s on 16 vCPUs (Intel Xeon).", "r²SCAN+rVV10 single point on a slab in our DFT code, with a search for lower electronic states, 2 runs (78 to 83 atoms): 114 to 462 s each on 16 vCPUs (AMD EPYC, Intel Xeon).", "optB88-vdW single point on a slab in our DFT code, with a search for lower electronic states, 2 runs (78 to 83 atoms): 37 to 197 s each on 16 vCPUs (AMD EPYC).", "RPBE single point on a slab in our DFT code, with a search for lower electronic states, 2 runs (78 to 83 atoms): 26 to 171 s each on 16 vCPUs (AMD EPYC).", "rev-vdW-DF2 force constants of an adsorbate by finite differences in our DFT code (83 atoms): 580 s on 16 vCPUs (Intel Xeon)."]}